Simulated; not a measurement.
{"material": "amorphous C₉₄Si₆ at 2.103 g/cm³", "nominal_atomic_percent": {"C": 94.0, "Si": 6.0}, "how_its_cells_were_made": "Learned potentials (NEPs) cooled 6 melts of about 100 atoms (starting temperature 4600 to 4900 K) at 160 to 680 K/ps, at the stated density. Of several coolings of each, the amorphous one of lowest energy was annealed by the learned potential PET-MAD. The amorphous ones were 5 from NEP89. VASP, in r²SCAN+rVV10 without spin, then relaxed each glass's atoms at 0 K. Springs hindered gas molecules from forming while it was hot. The density is an input. So fast a quench leaves far more dangling bonds than a real film has, and the composition may really crystallise or unmix.", "remarks": ["Some of these results are doubtful; see the notes after them."], "cell": "Number 3 of 5. One cell's values scatter about the glass's.", "atoms_in_the_cell": {"C": 94, "Si": 6}, "structure": {"method": "A learned potential's quench, last relaxed in r²SCAN+rVV10 by our DFT code.", "cubic_cell_side_angstrom": 10.081, "positions_angstrom": {"C": [[6.4, 0.83, 8.47], [1.0, 9.15, 9.48], [6.02, 8.9, 7.27], [3.09, 6.86, 1.6], [8.36, 7.58, 4.82], [4.57, 7.67, 9.04], [7.37, 3.54, 9.35], [3.26, 4.31, 3.6], [3.51, 2.05, 0.35], [2.56, 8.07, 5.14], [5.56, 0.21, 7.56], [8.54, 1.97, 2.73], [7.22, 8.8, 6.56], [1.47, 8.58, 8.22], [7.73, 6.79, 3.89], [3.81, 2.05, 7.5], [6.56, 2.62, 4.29], [6.17, 3.14, 10.04], [7.53, 7.35, 2.58], [2.71, 7.73, 0.58], [3.8, 3.35, 0.6], [8.29, 9.77, 6.15], [9.33, 0.79, 2.13], [3.01, 8.16, 3.79], [2.69, 9.14, 6.07], [4.95, 2.76, 8.1], [3.6, 5.56, 1.1], [4.61, 4.09, 3.93], [0.67, 0.32, 5.0], [5.1, 5.31, 1.03], [0.13, 4.01, 5.77], [2.88, 4.41, 0.94], [1.33, 1.39, 9.3], [5.07, 2.75, 4.15], [3.7, 10.04, 5.89], [2.28, 1.27, 0.21], [7.92, 0.24, 0.27], [0.12, 0.38, 9.46], [3.26, 7.44, 9.3], [1.82, 8.93, 0.52], [5.65, 5.17, 3.68], [7.45, 7.56, 5.93], [1.54, 0.99, 4.17], [4.8, 5.18, 7.29], [3.68, 9.92, 1.9], [1.34, 2.43, 8.23], [8.05, 3.96, 7.0], [1.52, 4.48, 5.85], [1.52, 4.07, 1.34], [6.74, 5.73, 4.61], [2.71, 1.99, 4.16], [9.21, 0.85, 0.58], [0.03, 3.08, 8.18], [4.11, 0.18, 4.47], [9.47, 3.71, 7.09], [2.27, 0.1, 1.24], [5.62, 1.9, 9.24], [6.65, 6.56, 1.86], [2.59, 6.58, 7.11], [8.9, 9.53, 2.74], [5.54, 3.96, 7.71], [7.94, 8.71, 2.13], [7.23, 9.37, 1.01], [5.84, 9.09, 0.66], [1.32, 3.14, 2.48], [2.36, 7.42, 8.18], [5.49, 7.81, 0.11], [2.5, 2.8, 7.49], [9.27, 0.17, 7.0], [9.04, 0.36, 8.38], [4.1, 1.69, 4.28], [7.45, 2.07, 3.46], [2.61, 5.67, 3.74], [9.39, 3.98, 4.66], [6.5, 6.51, 5.92], [5.58, 6.45, 7.0], [5.94, 6.61, 0.66], [2.14, 6.84, 5.74], [4.26, 0.77, 7.05], [4.78, 0.06, 0.89], [5.84, 5.52, 2.39], [7.07, 3.93, 8.04], [2.4, 3.19, 3.51], [0.58, 0.1, 6.44], [3.4, 5.25, 7.15], [4.67, 1.21, 0.12], [5.33, 7.68, 7.71], [7.73, 0.42, 8.93], [2.91, 6.92, 3.04], [5.17, 3.87, 0.54], [1.54, 9.35, 7.02], [3.68, 9.42, 3.37], [2.46, 4.16, 6.85], [1.97, 5.68, 5.0]], "Si": [[9.56, 3.61, 2.88], [9.15, 9.28, 4.53], [9.1, 2.94, 9.78], [1.07, 1.15, 2.41], [7.62, 4.01, 5.2], [9.94, 4.81, 0.93]]}}, "density": {"method": "It's an input.", "g_per_cm3": 2.1}, "pressure": {"method": "The static pressure at that density, in r²SCAN+rVV10 by our DFT code.", "known_error": "It was within 1.5 GPa of VASP's in 19 films. It depends on the quench, and isn't a prediction of a deposited film's stress.", "gpa": -7.9}, "thermal_conductivity": {"method": "Calculated by the harmonic theory of Allen and Feldman, in r²SCAN+rVV10 without spin, by our plane-wave PAW DFT code. That relaxed the cell's atoms again at its volume, to 0.003 eV/Å, and found its force constants by perturbation theory, at 500 eV and the k-point (¼, ¼, ¼). They were interpolated to 4×4×4 wavevectors. The long-ranged forces of the Born charges are left out in this cell, where the filled and empty levels at that k-point, which may be a defect's, lie within 0.5 eV, and the levels there are smeared by 0.05 eV. A mode's diffusivity sums its couplings to the others by the heat flux, and we gave that sum's delta function a Gaussian's standard deviation of 2.5 meV, which is four spacings of the lower half of the modes. The modes have Bose–Einstein statistics, and the structure is frozen at every temperature. Anharmonicity, the long free paths of sound waves, any electrons' heat and a film's interfaces are left out.", "known_error": "It failed its check, and can read far too low. For 17 films of silicon nitride, silicon and carbon at room temperature, it gave a median 0.7 of the measured value, and 0.4 to 1.0 for eight in ten. It told them apart no better than one constant does. Hydrogenated silicon came out at a third of the measured value, and a bulk diamond-like carbon at under a tenth. Three carbon films read 0.8 to 1.5 at room temperature, and 0.4 to 0.9 at 100 K.", "cautions": ["Some of these results are doubtful; see the notes after them."], "at_300_k_w_per_m_k": 1.42, "along_x_y_and_z_at_300_k_w_per_m_k": [1.39, 1.47, 1.4], "by_temperature_w_per_m_k": {"100 K": 0.375, "150 K": 0.671, "200 K": 0.956, "250 K": 1.21, "300 K": 1.42, "400 K": 1.72, "500 K": 1.92, "600 K": 2.06}, "notes_on_the_results": {"cautions": ["In this cell, halving or doubling the Gaussian changes the value at 100 K by 19%."]}}, "notes_on_the_results": {"remarks": ["1 of the 6 melts ended with crystallites or stacked layers, and is left out."]}, "run_times": ["r²SCAN+rVV10 relaxation, perturbation theory and Allen–Feldman sums in our DFT code (100 atoms): 427 s on 16 vCPUs (AMD EPYC)."]}